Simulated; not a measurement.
{"formula": "Nb2Pt9Zn", "space_group": "P4/mmm", "property": "Bader charges", "method": {"name": "r²SCAN, with Bader's analysis of the density", "program": "our DFT code", "known_error": "In our tests on over 100 crystals, our DFT code's and VASP's mean charges of an element differed by 0.01 e in the median, and by about 0.3 e at most, in perchlorates, where our DFT code's match a calculation with all the electrons."}, "notes": ["Sites are numbered by element in the order of the structure's list, and are given only where an element's atoms differ by 0.05 e or more.", "A Bader charge is not an oxidation state: in a salt it's usually smaller, and in an alloy it also counts how the atoms share the space.", "Our own script averages the atoms' charges, and gives any maximum of the density on a bond between two like atoms of a non-metal or metalloid to those atoms.", "Electrons between the atoms, as in an electride, count as an atom's unless the density has a maximum there.", "The values leave out spin–orbit coupling."], "values": {"mean_charges_e": {"Nb": 1.74, "Pt": -0.47, "Zn": 0.75}, "charges_of_unlike_sites_e": {"Pt1": -0.35, "Pt2": -0.53, "Pt3": -0.54, "Pt4": -0.44}, "mean_basin_volumes_Å3": {"Nb": 11.5, "Pt": 16.8, "Zn": 10.4}}, "structure": {"cell": {"a": 3.96, "c": 11.788}, "sites": [["Nb", "2g", 0, 0, 0.3248], ["Pt", "1c", 0.5, 0.5, 0], ["Pt", "2e", 0, 0.5, 0.5], ["Pt", "2h", 0.5, 0.5, 0.3343], ["Pt", "4i", 0, 0.5, 0.1683], ["Zn", "1a", 0, 0, 0]], "relaxed_in": "r²SCAN", "starting_structure": "a calculated one from the Alexandria database"}, "ground_state": {"method": "r²SCAN", "program": "our DFT code", "energy_above_hull_meV_per_atom": 23, "magnetic_order": "none"}, "run_times": {"this_property": ["Our DFT code, r²SCAN single point with Bader charges (12 atoms, 486 k-points): 23 s on 4 vCPUs (AMD EPYC)."]}}